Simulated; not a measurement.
{"fragment": "F", "formula": "F", "covered_by": "B*, 24 in the cell, or 23.6 a nm²", "face": "Ru(0001)", "about": "Part of a network of reactions for the thermal atomic layer deposition of Ru on itself. The slab was cut from the crystal at rev-vdW-DF2's lattice (a = 2.711, c = 4.276 Å), and is 6.4 Å thick, with its lowest 50% of atoms held. In rev-vdW-DF2's tests of this slab with Cl, CO and an adatom, a finer k-mesh than the energies' moved an energy of adsorption by up to 0.01 eV (0.5%), a wider cell (where the site was the same) by 0.01 eV (0.6%), and more held layers by 0.07 eV (3.3%), where the percentages are of those energies' mean size.", "method": "Plane-wave PAW DFT in our DFT code. rev-vdW-DF2 made the structures and vibrations, from starts that learned potentials proposed, and r²SCAN+rVV10, optB88-vdW and RPBE are single points on those structures. optB88-vdW is close kin to rev-vdW-DF2, so their agreement shows little. RPBE has no dispersion, so it binds large fragments too weakly, to the slab and to each other. A star marks what is adsorbed. Energies are electronic, with no zero-point energy unless they say so. PET-MAD ran with D3 dispersion. The slab is Ru64, with its lowest 32 atoms held, in a cell of 1.02 nm² by 25 Å, with a dipole correction. Its k-mesh is 2×2 shifted for structures and 3×3 shifted for energies, which are extrapolated from a Gaussian smearing of 0.2 eV. Each energy had a search for lower electronic states. rev-vdW-DF2's also tested for a magnet, and the other methods have spin only where it found one. In a bond or a structure the slab's atoms are marked (s) and the layer's (l), and z is from the slab's highest atom under the layer alone. Atoms count as bonded within 1.22 times the sum of their covalent radii plus 0.1 Å, and hollows of different stacking aren't told apart. Wavenumbers are with the slab held still, so by the reduced mass the stretch of a bond to one of its atoms is too low, by up to about half where that atom is much the lighter. The layer is held still too, so the stretch of a heavy atom's bond to one of its light atoms can be several times too low. The layer serves as the surface. Its atoms stay near their places in the lowest arrangement found in which all touch the slab, and none of the slab's moves by over about 1.8 Å. Each energy is taken against that layer alone. Whatever the equation names is added to the whole layer. Whether such a layer would form, or last at a process's temperature, isn't tested here.", "the_layer_alone_in_rev-vdW-DF2": {"copies_by_their_bonds": {"B to 3 Ru": 14, "B to 2 Ru": 7, "B to 1 Ru": 3}, "contacts_of_bonding_length_between_copies": {"B–B": 40}}, "known_errors": ["Against 9 binding energies of H, O and small molecules on Ru, Rh and Ir, derived from measurements, the mean absolute error was 0.33 eV (29% of the mean size) in rev-vdW-DF2, 0.49 (43%) in r²SCAN+rVV10, 0.33 (29%) in optB88-vdW and 0.29 (25%) in RPBE. In rev-vdW-DF2, all of them were too strong. RPBE's error is mostly that of NH₃ and two alkanes, which it binds too weakly or not at all. In rev-vdW-DF2, 7 differences between them of over 0.2 eV (0.61 on average) were 25% off, and 100% had the right sign. So rev-vdW-DF2 missed our pass mark (0.2 eV and 25%, with differences under 50% off and 85% right in sign). Trends between faces are barely tested. No measured case had a halogen, a precursor or a large ligand, or was on Mo or a compound.", "That check is of clean faces. Among spectators only two values were checked, water's binding among O on Ru and CO's barrier to burning among O on Rh (with 0.44 of a layer, against the measured 0.5), and the mean absolute error was 0.18 eV (20% of the mean size) in rev-vdW-DF2, 0.33 (37%) in r²SCAN+rVV10, 0.18 (21%) in optB88-vdW and 0.27 (30%) in RPBE. These are too few for a pass.", "A lower arrangement may exist. A fragment that is no step's reactant has seldom had such a start.", "Of 161 random states and tops on covered faces, a search twice as long from another seed found one lower by over 0.1 eV for 29 (18%), by 1.12 eV at most, and only a higher one for 25. It found one for 1 of the 2 that had none.", "In 14 random cases with no spin in the narrower cells, VASP's r²SCAN+rVV10 gave the saddles' heights over their two ends within 0.008 eV of this program's on average (1.0% of their mean size), and 0.04 eV at worst."], "search": "The learned potential PET-MAD relaxed 32 starts. Another learned potential relaxed the lowest again, with more starts. DFT relaxed 4 of the proposed structures.", "reaction": "F(g) → F*", "its_energy_eV": {"covered": {"rev-vdW-DF2": -5.1, "r²SCAN+rVV10": -5.0, "optB88-vdW": -5.13, "RPBE": -4.73, "range": "0.40 eV, 8% of their mean size (0.13 eV without RPBE)", "signs": "agree"}, "clean": {"rev-vdW-DF2": -4.28, "r²SCAN+rVV10": -4.22, "optB88-vdW": -4.25, "RPBE": -3.74}}, "rise_from_the_clean_face_eV": {"rev-vdW-DF2": -0.82, "r²SCAN+rVV10": -0.78, "optB88-vdW": -0.87, "RPBE": -0.99, "range": "0.21 eV, 24% of their mean size (0.09 eV without RPBE)", "signs": "agree"}, "in_rev-vdW-DF2": {"bonded": "F to 1 B", "bonded_on_the_clean_face": "F to 3 Ru", "bonds_to_the_slab_Å": {"F1–B(l)": [1.35]}, "bader_charge_e": -0.83, "work_function_eV": {"the_layer_alone": 5.24, "with_it": 5.42}, "structure_Å": "F1 0.00 0.00 3.39; B(l) -0.13 0.62 2.20"}, "notes_on_the_results": {"doubts": ["F* moves an atom of the slab or the layer by 1.22 Å, so it doesn't simply lie on the face as that was cut."]}, "run_times": ["a search for a fragment's layers with the learned potential PET-MAD (88 atoms): 1,464 s on 16 vCPUs (AMD EPYC).", "anneals by molecular dynamics, and relaxations with a learned potential, and not DFT (88 atoms): 87 s on one shared H100.", "relaxations with a learned potential, and not DFT, 2 runs (88 to 89 atoms): 2 to 7 s each on one shared H100.", "rev-vdW-DF2 relaxation of a slab in our DFT code, 9 runs (88 to 89 atoms): 53 to 222 s each on 16 vCPUs (AMD EPYC, Intel Xeon).", "rev-vdW-DF2 single point on a slab in our DFT code, with a search for lower electronic states, 6 runs (88 to 89 atoms): 40 to 934 s each on 16 vCPUs (AMD EPYC, Intel Xeon).", "a search for a fragment's poses with the learned potential PET-MAD (89 atoms): 240 s on 16 vCPUs (Intel Xeon).", "r²SCAN+rVV10 single point on a slab in our DFT code, with a search for lower electronic states, 3 runs (88 to 89 atoms): 148 to 550 s each on 16 vCPUs (AMD EPYC, Intel Xeon).", "optB88-vdW single point on a slab in our DFT code, with a search for lower electronic states, 3 runs (88 to 89 atoms): 52 to 153 s each on 16 vCPUs (AMD EPYC, Intel Xeon).", "RPBE single point on a slab in our DFT code, with a search for lower electronic states, 3 runs (88 to 89 atoms): 49 to 123 s each on 16 vCPUs (AMD EPYC, Intel Xeon).", "rev-vdW-DF2 force constants of an adsorbate by finite differences in our DFT code (89 atoms): 179 s on 16 vCPUs (Intel Xeon)."]}